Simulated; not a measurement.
{"formula": "MgZn2Se3", "space_group": "Cc", "property": "point defect", "of": {"defect": "Al on Zn's site", "site": ["Zn", "4a", 0.0019, 0.4172, 0.0005]}, "method": {"name": "r²SCAN supercell at one k-point, searched from several starting structures in PBEsol, corrected for its size, and set against HSE06's band edges", "program": "VASP 6.6.1, with our DFT code for the band edges and the permittivity, and pydefect 0.10.1 for the correction"}, "notes": ["The remaining notes are on the crystal's structure and ground state.", "The gap in r²SCAN is typically 20 to 30% too narrow, by our tests."], "caution": "Some of these results are doubtful; see the notes after them.", "structure": {"cell": {"a": 7.051, "b": 12.238, "c": 7.042, "beta": 109.34}, "sites": [["Mg", "4a", 0, 0.0856, 0], ["Zn", "4a", 0.0007, 0.2527, 0.5005], ["Zn", "4a", 0.0019, 0.4172, 0.0005], ["Se", "4a", 0.37, 0.411, 0.1162], ["Se", "4a", 0.3714, 0.2432, 0.629], ["Se", "4a", 0.3861, 0.0824, 0.1296]], "relaxed_in": "r²SCAN", "starting_structure": "a calculated one from the Alexandria database"}, "values": {"host_band_gap_eV": 2.78, "stable_charges": [1, 0], "transition_levels": [{"charges": "+1/0", "above_valence_band_eV": 2.75, "below_conduction_band_eV": 0.03, "kind": "shallow donor"}], "formation_energy_with_fermi_level_at_valence_band_top_eV": {"+1": -1.77, "0": 0.98, "-1": 4.44}, "formation_energy_with_fermi_level_in_mid_gap_eV": -0.38, "growth_for_these_energies": {"favours_the_defect": "most", "chemical_potentials_from_elements_at_0_K_eV": {"Al": -0.07, "Zn": 0.0}, "in_equilibrium_with": ["the phases into which the crystal would decompose, in its place", "elemental Zn", "solid ZnSe from the Materials Project", "solid ZnAl₂Se₄ from the Materials Project"]}}, "ground_state": {"method": "r²SCAN", "program": "our DFT code", "energy_above_hull_meV_per_atom": 13, "magnetic_order": "none"}, "notes_on_the_results": {"notes": ["Charges from +1 to −1 were calculated, in a supercell of 48 atoms whose images lie 10.8 Å apart. There, at one mean-value k-point, away from Γ, VASP relaxed 13 defect structures with PBEsol, and then, with r²SCAN, the best at each charge that the defect held. A relaxation stops, often at its first step in the second functional, once it is predicted to gain under 4 meV more in the first or 8 meV in the second, and that gain is counted. One that runs out of steps may have up to 50 meV left. The size correction (after Kumagai and Oba) uses a static permittivity of 8.4 to 8.5 by axis. Of two sites it is on the one that is lowest at a charge of +1, by 0.00 eV in PBEsol. Its other charges were started only there, and on another site its levels may differ.", "Aligned by the mean electrostatic potential, HSE06's valence-band top lies 0.34 eV below r²SCAN's, and its conduction-band bottom 0.14 eV above r²SCAN's, whose gap is 2.31 eV with the supercell's settings. Unless it is said below, a deep level stays put while those edges move, so its depth changes by that edge's shift.", "The level (+1/0) is shallow: no deeper state of its electron was found by a search that began in PBEsol, and a hydrogen-like model with a calculated band mass of 0.17 free-electron masses binds it by roughly 0.032 eV. No negative state was found to be stable in the gap (though the crossing (+1/−1) lies only 0.33 eV inside the conduction band).", "At a charge of +1, it has 4 Se at 2.41 Å, where Zn had 4 Se at 2.46 Å.", "At a charge of −1 it or the atoms near it can rearrange, but the best such structure that was found misses being stable by 0.68 eV where it comes nearest: it has 3 Se at 2.48 to 2.54 Å and 2 Mg at 2.85 to 2.88 Å, where Zn had 4 Se at 2.46 Å (of which 1 Se is now 3.62 Å away), and lies 1.3 Å off the site.", "These energies put the crystal 13 meV per atom above its competing phases of other formulas, which is within the functional's error, so it is taken as level with them, which narrows the chemical potentials' range or fixes them.", "With the Fermi level less than 1.77 eV above the valence-band top its energy is below zero, so it would form until it had pushed the Fermi level back.", "Only the nearest neighbours are listed, so longer bonds may be left out. HSE06 often makes so wide a gap too narrow, by a few tenths of an eV or, in the widest, by over 2 eV, so levels may lie further from one edge or both than is given, and one just inside the true gap may be missed. The edges' error also passes into the formation energies of charged states, and of those with a shallow or localised carrier."], "on_the_method": {"known_error": "Twenty donors' levels were 0.15 eV from measured ones on average, but the seven deeper than 0.1 eV were 0.4 off and the worst 1.4; formation energies were 0.5 eV off for Schottky and Frenkel pairs, nearly all in halides, and a like calculation of neutral oxygen vacancies was 0.8 eV off."}}, "run_times": {"this_property": ["Our DFT code, r²SCAN single point (12 atoms, 36 k-points): 13 s on 4 vCPUs (AMD EPYC).", "Our DFT code, HSE06 single point (12 atoms, 36 k-points): 69 s on 16 vCPUs (AMD EPYC).", "Our DFT code, r²SCAN single point with band energies (12 atoms, 4×4×4 k-mesh, bands at 4 k-points): 18 s on 4 vCPUs (AMD EPYC).", "Our DFT code, r²SCAN DFPT Γ-point phonons, permittivity and Born charges with their ground state (12 atoms, 60 k-points, 5×5×5 k-mesh for the density and further k-points of its own for the field's response): 1.8 min on 16 vCPUs (AMD EPYC).", "pydefect, finite-size charge corrections, 12 runs: 2 to 4 s each on 4 vCPUs (AMD EPYC), summing to 35 s.", "Its runs, timed or not, include those on the perfect crystal, and any on an element, but not those behind its hull of competing phases."]}}